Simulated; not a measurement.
{"formula": "Sc4GaTe", "space_group": "Pnma", "property": "orbital make-up of the electronic states", "method": {"name": "r²SCAN, with Löwdin's projections of the states", "program": "our DFT code", "known_error": "In our tests on 61 crystals, our DFT code and VASP agreed within 0.05 eV on a centre and 1 point on a share nine times in ten, but another choice of orbitals often changes a share by 10 to 60% of itself, and typically moves a centre by 0.1 eV, or by 0.3 for an early metal's d and 0.7 for a metal's p."}, "notes": ["Our DFT code projects the states on free atoms' orbitals, made orthogonal by Löwdin's method, and our own script averages over energy, so counts and shares are approximate.", "A shell's centre is the mean energy of the middle 80% of its filled states, over all its element's atoms, and its marks are the means around their 10% and 90% points. Its count includes its share of the bonds, so a formally empty shell has one too.", "Energies are from the Fermi level, and states are counted down to −17 eV. A shell may have gaps between its marks, so its centre is a mean and needn't be a level. Weight in a distant band can pull a mark far out, and the centre too.", "Densities of states are of both spins, and are converged to about 5%, except beside narrow peaks and in dips. Those at the Fermi level are averaged over about 0.1 eV, so beside a steep edge they take in its tail.", "The rest of the states lies in shells that aren't named, such as most elements' outer s, or in no orbital, as between the atoms. Most metals' empty p shells aren't projected on, so their neighbours' counts and shares take in part of that weight.", "The d shell of Sc is wide enough to take in part of the neighbours' states, so its weight in the filled states and at the Fermi level can be too high.", "These states are calculated without spin–orbit coupling, which would split Te 5p."], "structure": {"cell": {"a": 7.632, "b": 4.033, "c": 17.376}, "sites": [["Sc", "4c", 0.0091, 0.25, 0.0646], ["Sc", "4c", 0.3557, 0.25, 0.9473], ["Sc", "4c", 0.3695, 0.25, 0.149], ["Sc", "4c", 0.4472, 0.25, 0.709], ["Ga", "4c", 0.2403, 0.25, 0.5539], ["Te", "4c", 0.2463, 0.25, 0.311]], "relaxed_in": "r²SCAN", "starting_structure": "a calculated one from the Alexandria database"}, "values": {"filled_shells": {"Sc 3d": {"electrons_per_atom": 1.9, "centre_eV": -1.27, "lower_mark_eV": -4.9, "upper_mark_eV": -0.2}, "Ga 4s": {"electrons_per_atom": 1.2, "centre_eV": -6.48, "lower_mark_eV": -7.3, "upper_mark_eV": -4.5}, "Ga 4p": {"electrons_per_atom": 2.9, "centre_eV": -1.8, "lower_mark_eV": -3.3, "upper_mark_eV": -0.7}, "Te 5s": {"electrons_per_atom": 1.7, "centre_eV": -12.74, "lower_mark_eV": -13.1, "upper_mark_eV": -11.7}, "Te 5p": {"electrons_per_atom": 4.6, "centre_eV": -4.55, "lower_mark_eV": -5.5, "upper_mark_eV": -2.8}}, "states_at_the_fermi_level_per_eV_per_atom": 0.62, "mean_states_per_eV_per_atom_in_ranges_from_the_fermi_level": {"−1.5 to 0 eV": 0.8, "−0.3 to 0 eV": 0.93, "0 to 0.3 eV": 0.61, "0 to 1.5 eV": 0.9}, "shares_at_the_fermi_level_percent": {"Sc 3d": 83, "Ga 4p": 5, "Te 5p": 1, "the rest": 10}, "states_at_the_fermi_level_per_eV_per_atom_of_its_element": {"Sc 3d": 0.77, "Ga 4s": 0.012, "Ga 4p": 0.19, "Te 5s": 0.006, "Te 5p": 0.044}}, "ground_state": {"method": "r²SCAN", "program": "our DFT code", "energy_above_hull_meV_per_atom": 16, "magnetic_order": "ferrimagnetic", "kind_of_order_is_decided_in_this_method": false}, "notes_on_the_results": {"notes": ["Within 1.5 eV of the Fermi level the density of states, per eV and atom and averaged over about 0.1 eV, is highest (1.39) at −0.55 eV. It stays above half of that from −0.72 to −0.03 eV. Within 1.5 eV of the Fermi level it is lowest (0.25) at −1.00 eV.", "The remaining notes are on the crystal's structure and ground state.", "The magnetic order is undecided, since the lowest states are too close to rank with confidence. Its opposed Sc moments are equal, as in an antiferromagnet, and it counts as ferrimagnetic only because the cell that was calculated lacks the symmetry that relates their sites in the structure that is given. DFT often gives a metal weak moments that the real one lacks, so this one's may not be real."]}, "run_times": {"this_property": ["Our DFT code, r²SCAN single point with density of states (48 atoms, 75 k-points, 324-point k-mesh for the density of states, spin-polarised): 35 min on 16 vCPUs (AMD EPYC)."]}}